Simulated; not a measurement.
{"formula": "La2RuIrGe4", "space_group": "Amm2", "property": "orbital make-up of the electronic states", "method": {"name": "r²SCAN, with Löwdin's projections of the states", "program": "our DFT code", "known_error": "In our tests on 61 crystals, our DFT code and VASP agreed within 0.05 eV on a centre and 1 point on a share nine times in ten, but another choice of orbitals often changes a share by 10 to 60% of itself, and typically moves a centre by 0.1 eV, or by 0.3 for an early metal's d and 0.7 for a metal's p."}, "notes": ["Our DFT code projects the states on free atoms' orbitals, made orthogonal by Löwdin's method, and our own script averages over energy, so counts and shares are approximate.", "A shell's centre is the mean energy of the middle 80% of its filled states, over all its element's atoms, and its marks are the means around their 10% and 90% points. Its count includes its share of the bonds, so a formally empty shell has one too.", "Energies are from the Fermi level, and states are counted down to −12 eV, or −17 for La 5d, Ge 4s and Ge 4p. A shell may have gaps between its marks, so its centre is a mean and needn't be a level. Weight in a distant band can pull a mark far out, and the centre too.", "Densities of states are of both spins, and are converged to about 5%, except beside narrow peaks and in dips. Those at the Fermi level are averaged over about 0.1 eV, so beside a steep edge they take in its tail.", "The rest of the states lies in shells that aren't named, such as most elements' outer s, or in no orbital, as between the atoms. Most metals' empty p shells aren't projected on, so their neighbours' counts and shares take in part of that weight.", "The d shell of La is wide enough to take in part of the neighbours' states, so its weight in the filled states and at the Fermi level can be too high.", "The f shell of La is empty in the free atom, so its count is mixed in from other states, and its weight in the filled states and at the Fermi level depends much on the projection.", "These states are calculated without spin–orbit coupling, which would split Ir 5d."], "values": {"filled_shells": {"La 5d": {"electrons_per_atom": 2.1, "centre_eV": -2.54, "lower_mark_eV": -8.2, "upper_mark_eV": -0.3}, "La 4f": {"electrons_per_atom": 0.2, "centre_eV": -1.67, "lower_mark_eV": -5.2, "upper_mark_eV": -0.2}, "Ru 4d": {"electrons_per_atom": 7.5, "centre_eV": -2.11, "lower_mark_eV": -4.5, "upper_mark_eV": -0.6}, "Ir 5d": {"electrons_per_atom": 8.1, "centre_eV": -2.9, "lower_mark_eV": -5.2, "upper_mark_eV": -1.1}, "Ge 4s": {"electrons_per_atom": 1.4, "centre_eV": -8.87, "lower_mark_eV": -10.5, "upper_mark_eV": -4.4}, "Ge 4p": {"electrons_per_atom": 2.7, "centre_eV": -3.11, "lower_mark_eV": -6.6, "upper_mark_eV": -0.7}}, "states_at_the_fermi_level_per_eV_per_atom": 0.55, "mean_states_per_eV_per_atom_in_ranges_from_the_fermi_level": {"−1.5 to 0 eV": 0.71, "−0.3 to 0 eV": 0.57, "0 to 0.3 eV": 0.54, "0 to 1.5 eV": 0.41}, "shares_at_the_fermi_level_percent": {"Ge 4p": 29, "La 5d": 28, "Ru 4d": 21, "Ir 5d": 11, "La 4f": 4, "Ge 4s": 3, "the rest": 5}, "states_at_the_fermi_level_per_eV_per_atom_of_its_element": {"La 5d": 0.61, "La 4f": 0.083, "Ru 4d": 0.93, "Ir 5d": 0.47, "Ge 4s": 0.029, "Ge 4p": 0.32}}, "structure": {"cell": {"a": 4.368, "b": 4.409, "c": 17.319}, "sites": [["La", "2a", 0, 0, 0], ["La", "2b", 0.5, 0, 0.2179], ["Ru", "2a", 0, 0, 0.7889], ["Ir", "2b", 0.5, 0, 0.4291], ["Ge", "2a", 0, 0, 0.3575], ["Ge", "2a", 0, 0, 0.6507], ["Ge", "2b", 0.5, 0, 0.5681], ["Ge", "2b", 0.5, 0, 0.8579]], "relaxed_in": "r²SCAN", "starting_structure": "a calculated one from the Open Quantum Materials Database"}, "ground_state": {"method": "r²SCAN", "program": "our DFT code", "energy_above_hull_meV_per_atom": 38, "magnetic_order": "none"}, "notes_on_the_results": {"notes": ["Within 1.5 eV of the Fermi level the density of states, per eV and atom and averaged over about 0.1 eV, is highest (1.00) at the lower end of that range. Within 1.5 eV of the Fermi level it is lowest (0.31) at +1.20 eV."]}, "run_times": {"this_property": ["Our DFT code, r²SCAN single point with density of states (8 atoms, 8×8×8 k-mesh, 15×15×15 k-mesh for the density of states): 56 s on 16 vCPUs (AMD EPYC)."]}}